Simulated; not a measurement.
{"formula": "SrCaBiI", "space_group": "R-3m", "property": "spin–orbit splittings at the band edges", "method": {"name": "r²SCAN with spin–orbit coupling", "program": "dft", "known_error": "In our tests on 11 semiconductors with no atom heavier than tellurium, r²SCAN's split-off energies were typically 5% under the measured ones (in Carrier and Wei, arXiv:cond-mat/0403409), while its gaps are usually too narrow, and its spin splittings have had only one test against measurement (Sakano et al., arXiv:1205.3005)."}, "notes": ["The bands, and so the gap, were made self-consistent with spin–orbit coupling, with no atom moved.", "The crystal has an inversion, which with time reversal keeps every level twofold, so no band's spins are split.", "Coordinates of k are in the reciprocal axes of the conventional cell.", "The remaining notes are on the crystal's structure and ground state.", "Without spin–orbit coupling, the gap in r²SCAN+rVV10 of a compound of Pb, Bi or Po can be far wider than the real one, as it is in PbTe and Bi₂Te₃.", "With spin–orbit coupling a gap in r²SCAN+rVV10 is usually too narrow, so it needn't be nearer the real one than the gap without."], "values": {"r²SCAN_gap_without_the_coupling_eV": 2.2, "r²SCAN_gap_with_the_coupling_eV": 1.75, "valence_top_at": "zone-boundary point k = (0, 0, 1.5)", "conduction_bottom_at": "zone-boundary point k = (0, 0.5, 1)", "valence_spin_splitting_meV": 0, "valence_spin_splitting_coefficient_α_eV_Å": 0, "conduction_spin_splitting_meV": 0, "conduction_spin_splitting_coefficient_α_eV_Å": 0}, "structure": {"cell": {"a": 5.126, "c": 42.659}, "sites": [["Sr", "6c", 0, 0, 0.0965], ["Ca", "6c", 0, 0, 0.306], ["Bi", "6c", 0, 0, 0.3837], ["I", "6c", 0, 0, 0.2013]], "relaxed_in": "r²SCAN+rVV10", "starting_structure": "a calculated one from the Alexandria database"}, "ground_state": {"method": "r²SCAN+rVV10", "program": "dft", "energy_above_hull_meV_per_atom": 48, "magnetic_order": "none"}, "notes_on_the_results": {"notes": ["Without the coupling, neither edge is a threefold level that lies clear of the other bands, so no split-off energy is given."]}, "run_times": {"this_property": ["r²SCAN single point, 2 runs (8 atoms): 12 s (49 k-points) and 15 s (128 k-points) on 4 vCPUs (Intel Xeon).", "r²SCAN single point with band energies, 2 runs (8 atoms, 49 k-points): 20 s (bands at 39 k-points) and 20 s (bands at 35 k-points) on 4 vCPUs (Intel Xeon).", "r²SCAN+SOC single point with band energies (8 atoms, 49 k-points, with a search for the band edges over many further k-points): 15 s on 16 vCPUs (AMD EPYC).", "Together these used 8.5 vCPU-minutes."]}}